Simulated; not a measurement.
{"reaction": "Zn(OiPr)2 + H2S → Zn(OiPr)(SH) + iPrOH", "what": "Exchange of OiPr in diisopropoxozinc with H2S, in the gas", "ligands": {"OiPr": "isopropoxo", "SH": "sulfanyl"}, "about": "Each species is calculated as one uncharged molecule in vacuum, in its lowest form found, whatever its form in a real solid, liquid or vapour. Molecules are chosen to fill series, and some have never been made.", "series": ["Exchange of X in ZnX2 with H2S, in the gas", "Exchange of OiPr in Zn(OiPr)2 with a co-reactant, in the gas"], "method": {"program": "The DFT code, in Gaussian basis sets, with all electrons and scalar relativity (X2C).", "structures": "Shapes, conformers and spins were searched with the learned potential OrbMol-v2. The lowest few of each spin were then relaxed in PBE0-D3(BJ), which also gave the harmonic vibrations. That used x2c-TZVPPall on C and H, and the energies' basis on other atoms.", "energies": "Single points on those structures, each with a search for lower electronic states, in x2c-TZVPPall (quadruple zeta from K on) with added diffuse functions, and with no counterpoise correction. Open shells are unrestricted, and so is a singlet where that lowers it. Each species has the spin that is lowest in ωB97M-V, which is the main method. ωB97M(2) is a double hybrid.", "CCSD(T)": "On restricted Hartree–Fock orbitals, in x2c-TZVPPall, plus MP2's change on going to x2c-QZVPPall with added diffuse functions. Hf to Hg instead have cc-pwCVTZ-PP and cc-pwCVQZ-PP, with core potentials. The valence is correlated, with any shells just under it, and the rest is frozen. It isn't extrapolated to a complete basis.", "thermal_terms": "An ideal gas at 1 bar, of rigid rotors with PBE0-D3(BJ)'s unscaled harmonic vibrations. The entropy of modes under about 100 cm⁻¹ is damped by Grimme's formula. Only one conformer counts, so entropies and free energies of floppy molecules are rough. All the methods share these terms, and the spin–orbit shift.", "charges_and_bond_orders": "Intrinsic charges and spin populations come from the DFT code's own form of intrinsic atomic orbitals, and bond orders are Wiberg–Mayer indices in similar orbitals.", "spin_orbit_coupling": "Only degenerate radicals' first-order lowering is counted, from their PBE0 orbitals, or for a free atom from the DFT code's built-in PBE atom."}, "check_against_measurements": "This reaction counts as unchecked, as the check had too few cases like it. On 30 measured exchange enthalpies (nearly all the mean, per ligand, of replacing all of a centre's halides, methyls or hydrides with HF or water), ωB97M-V is off by a mean of 5 kJ/mol (11%), and passes the marks that were set beforehand.", "check_of_the_search": "Of 139 random reactions that were searched again, with 2.5 times the effort and other random starts, 0 of 263 species and 2 of 32 saddles came out over 4 kJ/mol lower. The largest fall in a barrier was 41 kJ/mol (13%). The reaction enthalpies moved by a mean of 0.1 kJ/mol (0.04%). That leaves out 1 whose repeat hadn't ended.", "products_less_reactants": {"enthalpy_at_298_K_kJ_per_mol": {"ωB97M-V": -56.1, "PBE0-D3(BJ)": -60.4, "r²SCAN-D4": -52.5, "ωB97M(2)": -52.0, "CCSD(T)": -46.8}, "agreement": "The 5 values agree on its sign. They span 14 kJ/mol, or 24% of ωB97M-V's.", "its_parts_kJ_per_mol": {"ωB97M-V electronic energy": -65.0, "spin–orbit shift": 0.0, "PBE0-D3(BJ) zero-point energy": 11.1, "heating to 298 K": -2.2}, "PBE0-D3(BJ)_entropy_at_298_K_J_per_mol_K": 37, "ωB97M-V_Gibbs_energy_at_1_bar_kJ_per_mol": {"298 K": -67, "500 K": -76, "700 K": -86}, "D3(BJ)_dispersion's_part_of_PBE0's_value_kJ_per_mol": 4.1}, "barrier": {"path": "One step, in the reactant's spin, in which one molecule of the co-reactant binds to the centre, and passes a hydrogen to the leaving ligand's donor atom. No other mechanism was searched, and one may be faster. Any complex of the two reactants isn't calculated here. Where a Lewis acid meets a base such as NH3 or H2O, the barrier from their complex can be higher by 100 kJ/mol or more.", "search": "It's the lowest found in 40 tries with the learned potential OrbMol-v2, refined in PBE0-D3(BJ). Only the potential's own saddle, which lies close by, was followed downhill to both sides.", "check_against_measurements": "This kind of step is unchecked, as the check had no such case. A check on 9 measured activation energies (of β-hydride elimination from alkyls of B, Al and Ga, and of the decay of SiH4, Si2H6 and GeH4) missed its marks, as only 5 gave a saddle in PBE0. With ωB97M-V added for such saddles, 9 of the same cases give one, and ωB97M-V is off by a mean of 10 kJ/mol (6.3%), and most on Si2H6, whose saddle lies under its products. Its changes between like molecules are 83% off, and too few are clear for a verdict.", "notes": ["The saddle lies below the separate reactants, which first bind to each other."], "from_the_separate_reactants_to_the_saddle_without_tunnelling": {"enthalpy_at_298_K_kJ_per_mol": {"ωB97M-V": -14.7, "PBE0-D3(BJ)": -27.7, "r²SCAN-D4": -28.1, "ωB97M(2)": -13.3, "CCSD(T)": -16.3}, "agreement": "The 5 values agree on its sign. They span 15 kJ/mol, or 101% of ωB97M-V's.", "its_parts_kJ_per_mol": {"ωB97M-V electronic energy": -12.1, "spin–orbit shift": 0.0, "PBE0-D3(BJ) zero-point energy": 1.1, "heating to 298 K": -3.7}, "PBE0-D3(BJ)_entropy_at_298_K_J_per_mol_K": -159, "ωB97M-V_Gibbs_energy_at_1_bar_kJ_per_mol": {"298 K": 33, "500 K": 66, "700 K": 98}, "D3(BJ)_dispersion's_part_of_PBE0's_value_kJ_per_mol": -12.3}, "saddle_in_PBE0-D3(BJ)": {"imaginary_wavenumber_cm⁻¹": 491, "breaking": [{"bond": "S–H", "length_Å": 1.492, "order": 0.68}, {"bond": "Zn–O", "length_Å": 1.872, "order": 0.32}], "forming": [{"bond": "O–H", "length_Å": 1.421, "order": 0.26}, {"bond": "Zn–S", "length_Å": 2.488, "order": 0.23}], "moving_hydrogen's_intrinsic_charge_e": 0.21, "centre's_intrinsic_charge_e": 1.41, "atoms_Å": "Zn 0.000 0.000 0.000; C -1.777 -1.719 -2.180; C -0.477 -1.035 -2.565; C -0.728 0.315 -3.215; O 0.394 -0.928 -1.471; H -1.573 -2.685 -1.716; H -2.331 -1.104 -1.460; H -2.423 -1.878 -3.047; H 0.036 -1.672 -3.299; H -1.268 0.974 -2.526; H 0.217 0.793 -3.474; H -1.330 0.221 -4.122; C -1.227 3.279 0.137; C -1.858 2.163 0.948; C -3.108 1.617 0.289; O -0.932 1.121 1.175; H -0.330 3.655 0.631; H -0.947 2.915 -0.856; H -1.920 4.113 0.005; H -2.129 2.557 1.936; H -3.531 0.806 0.883; H -3.865 2.397 0.178; H -2.878 1.231 -0.708; S 1.472 0.111 2.002; H 0.242 0.956 1.959; H 2.251 1.060 1.458"}}, "rates": {"method": "Transition-state theory for this one path, with no tunnelling or recrossing, for a free precursor molecule in 100 Pa of the co-reactant. It's capped where the step or its reverse would outrun the collisions of hard spheres 5 Å across. Where the two bind by over about 90 kJ/mol, most of the precursor can be held as their complex, and reacts more slowly than this. It's the forward rate alone, in the high-pressure limit, so a small molecule at a reactor's pressure can be far slower, and a surface far faster. The rates aren't checked against measurements, and an error of 10 kJ/mol changes one 8-fold at 300 °C. The methods share their entropies, whose error can be tenfold too, and isn't in the spread.", "200 °C": {"log10_of_the_rate_per_s": {"ωB97M-V": 3.2, "PBE0-D3(BJ)": 4.7, "r²SCAN-D4": 4.7, "ωB97M(2)": 3.1, "CCSD(T)": 3.4}, "spread_across_methods_in_powers_of_ten": 1.6, "in_ωB97M-V": {"set_by": "the saddle", "ΔH_kJ_per_mol": -14, "log10_of_the_prefactor_of_exp(−ΔH/RT)_per_s": 1.7}}, "300 °C": {"log10_of_the_rate_per_s": {"ωB97M-V": 3.0, "PBE0-D3(BJ)": 4.2, "r²SCAN-D4": 4.2, "ωB97M(2)": 2.9, "CCSD(T)": 3.2}, "spread_across_methods_in_powers_of_ten": 1.3, "in_ωB97M-V": {"set_by": "the saddle", "ΔH_kJ_per_mol": -13, "log10_of_the_prefactor_of_exp(−ΔH/RT)_per_s": 1.8}}, "400 °C": {"log10_of_the_rate_per_s": {"ωB97M-V": 2.9, "PBE0-D3(BJ)": 3.9, "r²SCAN-D4": 3.9, "ωB97M(2)": 2.8, "CCSD(T)": 3.0}, "spread_across_methods_in_powers_of_ten": 1.1, "in_ωB97M-V": {"set_by": "the saddle", "ΔH_kJ_per_mol": -12, "log10_of_the_prefactor_of_exp(−ΔH/RT)_per_s": 2.0}}}, "species": [{"species": "Zn(OiPr)2", "name": "diisopropoxozinc", "formula": "C6H14O2Zn", "spin": "singlet", "starts_relaxed": {"by the learned potential": 36, "by DFT, until clearly higher": 3}, "in_PBE0-D3(BJ)": {"bonds_to_the_centre": [{"ligand": "OiPr", "count": 2, "distances_Å": {"Zn–O": 1.759}, "bond_order": 0.48, "relaxed_force_constant_N_per_m": 352, "ligand's_intrinsic_charge_e": -0.7}], "angles_degrees": {"O–Zn–O": [174]}, "centre's_charge_e": {"intrinsic": 1.4, "Bader": 1.21}, "dipole_moment_D": 1.53, "highest_filled_level_eV": -7.41, "orbital_gap_eV": 6.8, "zero_point_energy_kJ_per_mol": 513.1, "entropy_at_298_K_J_per_mol_K": 463, "strongest_harmonic_infrared_bands_[cm⁻¹,km/mol]": [[1010, 136], [1193, 232], [3023, 99], [3103, 161], [3133, 79]], "atoms_Å": "Zn 0.000 0.000 0.000; C 0.075 -2.822 -1.668; C 0.596 -1.517 -2.243; C -0.447 -0.834 -3.109; O 1.068 -0.661 -1.232; H 0.833 -3.289 -1.038; H -0.816 -2.637 -1.056; H -0.205 -3.525 -2.456; H 1.469 -1.743 -2.871; H -1.348 -0.623 -2.521; H -0.061 0.110 -3.497; H -0.743 -1.462 -3.953; C -0.759 3.013 1.053; C -1.665 1.815 1.273; C -2.742 1.727 0.208; O -0.926 0.621 1.361; H 0.017 3.049 1.818; H -0.272 2.945 0.072; H -1.319 3.951 1.080; H -2.156 1.932 2.249; H -3.370 0.850 0.372; H -3.379 2.614 0.205; H -2.286 1.644 -0.786"}}, {"species": "H2S", "name": "hydrogen sulfide", "formula": "H2S", "smiles": "S", "spin": "singlet"}, {"species": "Zn(OiPr)(SH)", "name": "isopropoxo(sulfanyl)zinc", "formula": "C3H8OSZn", "spin": "singlet", "starts_relaxed": {"by the learned potential": 32, "by DFT, until clearly higher": 3}, "in_PBE0-D3(BJ)": {"bonds_to_the_centre": [{"ligand": "OiPr", "count": 1, "distances_Å": {"Zn–O": 1.764}, "bond_order": 0.45, "relaxed_force_constant_N_per_m": 344, "ligand's_intrinsic_charge_e": -0.72}, {"ligand": "SH", "count": 1, "distances_Å": {"Zn–S": 2.133}, "bond_order": 0.63, "relaxed_force_constant_N_per_m": 226, "ligand's_intrinsic_charge_e": -0.58}], "angles_degrees": {"O–Zn–S": [175]}, "centre's_charge_e": {"intrinsic": 1.3, "Bader": 1.03}, "dipole_moment_D": 1.44, "highest_filled_level_eV": -7.43, "orbital_gap_eV": 6.53, "zero_point_energy_kJ_per_mol": 280.1, "entropy_at_298_K_J_per_mol_K": 402, "strongest_harmonic_infrared_bands_[cm⁻¹,km/mol]": [[623, 49], [1010, 70], [1195, 126], [3023, 55], [3104, 80]], "atoms_Å": "Zn 0.000 0.000 0.000; C 0.405 1.936 -2.619; C -0.969 1.488 -2.155; C -1.457 0.284 -2.938; O -0.989 1.242 -0.770; H 0.401 2.218 -3.674; H 1.130 1.123 -2.495; H 0.745 2.791 -2.033; H -1.673 2.315 -2.320; H -0.759 -0.554 -2.820; H -1.533 0.503 -4.006; H -2.437 -0.032 -2.578; S 1.155 -1.426 1.086; H 0.225 -2.388 0.962"}}, {"species": "iPrOH", "name": "isopropanol", "formula": "C3H8O", "smiles": "CC(C)O", "spin": "singlet"}], "run_times": ["search over shapes, conformers and spins, with the learned potential OrbMol-v2, 4 runs (3 to 23 atoms): 17 to 160 s each on 4 vCPUs (AMD EPYC, Intel Xeon).", "PBE0-D3(BJ) relaxations and vibrations, in the DFT code, 2 runs (14 to 23 atoms): 134 to 358 s each on 8 vCPUs (AMD EPYC).", "single points in four functionals, with PBE0's charges and bond orders, in the DFT code, 2 runs (14 to 23 atoms): 82 to 170 s each on 8 vCPUs (AMD EPYC).", "PBE0-D3(BJ) relaxations and vibrations, in the DFT code, 2 runs (3 to 12 atoms): 8 to 21 s each on 4 vCPUs (AMD EPYC).", "single points in four functionals, with PBE0's charges and bond orders, in the DFT code, 2 runs (3 to 12 atoms): 10 to 40 s each on 4 vCPUs (AMD EPYC).", "CCSD(T) in a triple-zeta basis, and MP2 in a quadruple-zeta one, in the DFT code, 2 runs (23 to 26 atoms): 34 to 40 s each on one H200.", "CCSD(T) in a triple-zeta basis, and MP2 in a quadruple-zeta one, in the DFT code (3 atoms): 7 s on 4 vCPUs (AMD EPYC).", "CCSD(T) in a triple-zeta basis, and MP2 in a quadruple-zeta one, in the DFT code (14 atoms): 177 s on 16 vCPUs (AMD EPYC).", "CCSD(T) in a triple-zeta basis, and MP2 in a quadruple-zeta one, in the DFT code (12 atoms): 17 s on 8 vCPUs (AMD EPYC).", "search for the saddle point, with the learned potential OrbMol-v2 (26 atoms): 518 s on 4 vCPUs (AMD EPYC).", "PBE0-D3(BJ) saddle search and vibrations, in the DFT code (26 atoms): 159 s on 16 vCPUs (AMD EPYC).", "single points in four functionals, with PBE0's charges and bond orders, in the DFT code (26 atoms): 141 s on 16 vCPUs (AMD EPYC)."]}